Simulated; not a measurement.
{"formula": "Nb12MnAl3", "space_group": "Pmmm", "property": "plasma frequency and Fermi velocity", "method": {"name": "r²SCAN", "program": "The DFT code and BoltzTraP2 26.3.1", "known_error": "In our tests on 28 metals, its plasma frequencies missed the measured ones by 13% in the median and were mostly too high, most of all in the magnets Fe and FeSn, at 1.7 and 2.6 times the measured."}, "notes": ["BoltzTraP2 interpolated the bands from 6165 irreducible k-points. The sums over the Fermi surface are at 300 K, without spin–orbit coupling. The plasma frequency is Drude's, unscreened. All electrons are taken to have one mean free path λ, which isn't calculated. Correlations that make electrons heavier are left out.", "These are the figures of the magnetic order that is given, and can change much with that order.", "The remaining notes are on the crystal's structure and ground state.", "r²SCAN can give a metal moments that are too large, or that the real one lacks, and can choose the wrong order."], "structure": {"cell": {"a": 5.166, "b": 5.173, "c": 10.369}, "sites": [["Nb", "2i", 0.2531, 0, 0], ["Nb", "2j", 0.2492, 0, 0.5], ["Nb", "2r", 0, 0.5, 0.1208], ["Nb", "2r", 0, 0.5, 0.3719], ["Nb", "4v", 0.5, 0.2542, 0.2482], ["Mn", "1f", 0.5, 0.5, 0], ["Al", "1h", 0.5, 0.5, 0.5], ["Al", "2q", 0, 0, 0.2512]], "relaxed_in": "r²SCAN", "starting_structure": "a calculated one from the Alexandria database"}, "values": {"plasma_frequency_eV": 2.97, "rms_fermi_velocity_1e5_m_per_s": 2.46, "resistivity_times_mean_free_path_1e-16_ohm_m2": 15.5, "lowest_plasma_frequency_eV": 2.76, "highest_plasma_frequency_eV": 3.27, "resistivity_times_mean_free_path_along_best_axis_1e-16_ohm_m2": 12.9, "resistivity_times_mean_free_path_along_worst_axis_1e-16_ohm_m2": 17.3, "spin_polarisation_of_current_percent": -16}, "ground_state": {"method": "r²SCAN", "program": "dft", "energy_above_hull_meV_per_atom": 15, "magnetic_order": "ferrimagnetic"}, "notes_on_the_results": {"notes": ["The plasma frequency is 3.27 eV along a, 2.87 along b and 2.76 along c, with a root mean square of 2.97.", "The resistivity times λ is 12.9 × 10⁻¹⁶ Ω m² along a, 16.9 along b and 17.3 along c, with a harmonic mean of 15.5.", "The mean plasma frequency is 1.93 eV for the majority spin and 2.26 eV for the minority spin, which add in squares. In these sums the two spins have 0.58 and 0.38 states per eV and atom, with root-mean-square velocities of 2.05 and 2.97 × 10⁵ m/s. With one relaxation time, the current's spin polarisation is 16%, in favour of the minority spin."]}, "run_times": {"this_property": ["r²SCAN single point with band energies, 28 runs (16 atoms, 320 k-points, spin-polarised): from 32 s (bands at 150 k-points) to 70 s (bands at 474 k-points) on 16 vCPUs (AMD EPYC), summing to 25 min.", "BoltzTraP2, band interpolation and Boltzmann transport, 5 runs (16 atoms): from 7 s (24 bands, 64 irreducible k-points) to 68 s (26 bands, 2,347 irreducible k-points) on 4 vCPUs (AMD EPYC), summing to 1.8 min.", "BoltzTraP2, band interpolation and Boltzmann transport (16 atoms, 26 bands, 6,165 irreducible k-points): 3.7 min on 32 vCPUs (AMD EPYC).", "Together these used 8.7 vCPU-hours."]}}